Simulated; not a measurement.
{"formula": "BaIn2O4", "space_group": "P2_1/c", "property": "relaxed structure and ground state", "method": {"name": "r²SCANh", "program": "dft", "in_general": "The crystal is relaxed with density functional theory in a plane-wave PAW code, using r²SCANh, a hybrid of r²SCAN with a tenth of exact exchange, with spin. DFT starts from a learned potential's guess (PET-MAD or PET-OMat) where that lies near the starting structure, and from the starting structure too where the guess goes far. A few collinear magnetic orders are tried wherever a moment survives, and the relaxation keeps the starting symmetry unless such an order lowers it. All this is at 0 K, for perfectly ordered crystals, without zero-point energy, spin–orbit coupling, a Hubbard U or long-range dispersion forces. Here r²SCAN relaxes each crystal first and searches its magnetic orders. r²SCANh then relaxes it again on a coarser k-mesh, and its energy is corrected to the usual mesh by the change that r²SCAN shows between the two. That leaves an error of about 2 meV per atom in an insulator, and up to 20 in a metal. Where both functionals give a crystal no moments and a gap of over 0.15 eV, and r²SCAN shows that the coarser mesh displaces its structure, that is corrected in the same way."}, "values": {"volume_Å3_per_atom": 14.67, "density_g_per_cm3": 6.97, "formation_energy_eV_per_atom": -2.152, "band_gap_eV": 2.66, "least_direct_gap_eV": 2.66, "magnetic_order": "none"}, "structure": {"cell": {"a": 10.395, "b": 5.829, "c": 14.442, "beta": 110.13}, "sites": [["Ba", "4e", 0.0793, 0.2433, 0.4381], ["Ba", "4e", 0.2464, 0.7432, 0.3093], ["In", "4e", 0.0821, 0.2428, 0.1863], ["In", "4e", 0.2731, 0.7502, 0.5704], ["In", "4e", 0.3783, 0.2462, 0.6931], ["In", "4e", 0.4443, 0.2464, 0.4466], ["O", "4e", 0.0087, 0.0159, 0.267], ["O", "4e", 0.0917, 0.6953, 0.4463], ["O", "4e", 0.188, 0.0419, 0.6151], ["O", "4e", 0.2156, 0.5069, 0.6542], ["O", "4e", 0.2837, 0.2037, 0.8168], ["O", "4e", 0.3673, 0.5752, 0.9809], ["O", "4e", 0.4192, 0.0518, 0.0651], ["O", "4e", 0.4608, 0.5949, 0.1923]], "relaxed_in": "r²SCANh", "starting_structure": "a calculated one from the Materials Project", "before_relaxation": {"space_group": "P2_1/c", "cell": {"a": 10.577, "b": 5.93, "c": 14.674, "beta": 109.97}, "sites": [["Ba", "4e", 0.0797, 0.2437, 0.4388], ["Ba", "4e", 0.2447, 0.7424, 0.3093], ["In", "4e", 0.0822, 0.2426, 0.1863], ["In", "4e", 0.2733, 0.7492, 0.5704], ["In", "4e", 0.3788, 0.2457, 0.6939], ["In", "4e", 0.4443, 0.2461, 0.4468], ["O", "4e", 0.0093, 0.0172, 0.2682], ["O", "4e", 0.0907, 0.6934, 0.4469], ["O", "4e", 0.1883, 0.0432, 0.6146], ["O", "4e", 0.2167, 0.5073, 0.6556], ["O", "4e", 0.2835, 0.2016, 0.8177], ["O", "4e", 0.3674, 0.5788, 0.9798], ["O", "4e", 0.4186, 0.0523, 0.0652], ["O", "4e", 0.4602, 0.5962, 0.1917]]}}, "notes_on_the_results": {"notes": ["Relaxed BaIn₂O₄: space group P2_1/c, 56 atoms in the primitive cell, 14.67 Å³ per atom, 6.97 g/cm³", "Neighbours: Ba1 has 11 O at 2.64 to 3.39 Å [1 more O at 3.58 Å]. Ba2 has 10 O at 2.59 to 3.50 Å and 4 In (1 at 3.44, 2 at 3.53 and 1 at 3.55 Å) [1 more O at 3.68 Å]. In1 has 6 O at 2.07 to 2.31 Å [InO₆ octahedron, uneven bonds, angles 78 to 97°]. In2 has 6 O at 2.08 to 2.34 Å [InO₆ octahedron, uneven bonds, angles 78 to 105°]. In3 has 6 O at 2.12 to 2.35 Å. In4 has 6 O (5 at 2.06 to 2.32 and 1 at 2.67 Å). O1 has 2 In at 2.07 and 2.08 Å (165° apart) and 4 Ba (3 at 2.67 to 2.83 and 1 at 3.20 Å). O2 has 2 In at 2.13 and 2.15 Å (163° apart) and 4 Ba at 2.64 to 3.20 Å. O3 and O4 have 3 In at 2.08 to 2.25 Å and 3 Ba (1 at 2.60 to 2.68 and 2 at 3.10 to 3.33 Å). O5 has 3 In (1 at 2.06, 1 at 2.31 and 1 at 2.33 Å) and 3 Ba (1 at 2.63, 1 at 3.20 and 1 at 3.24 Å). O6 has 3 In (1 at 2.12, 1 at 2.13 and 1 at 2.16 Å) and 2 Ba at 2.59 and 3.39 Å. O7 has 4 In at 2.16 to 2.35 Å and 2 Ba at 3.50 and 3.58 Å. O8 has 4 In (3 at 2.12 to 2.31 and 1 at 2.67 Å) and 1 Ba at 3.34 Å. The shortest In–In distance is 3.03 Å and Ba–Ba 3.99 Å.", "Formation energy: −2.152 eV per atom, from bcc Ba (space group Im-3m), tetragonal In (space group I4/mmm) and O₂ molecules.", "Magnetism: no moments.", "r²SCAN had relaxed the crystal to 14.80 Å³ per atom.", "Band gap (r²SCANh): 2.66 eV, direct, at Γ. On this structure r²SCAN's gap is 1.91 eV, and direct."]}, "run_times": {"this_calculation": ["The learned potential PET-MAD, first guess at the structure, which DFT may not use (56 atoms): 16 s on 4 vCPUs (Intel Xeon).", "r²SCAN single point, 3 runs (56 atoms): from 18 s (8 k-points) to 1.8 min (12 k-points, spin-polarised) on 4 vCPUs, summing to 3.0 min.", "r²SCAN single point (56 atoms, 48 k-points): 52 s on 16 vCPUs (AMD EPYC).", "r²SCAN relaxation (56 atoms, 12 k-points, 5 steps): 46 s on 4 vCPUs (AMD EPYC 9R45).", "r²SCANh relaxation (56 atoms, 8 k-points, 5 steps): 97 s on 32 vCPUs (AMD EPYC).", "r²SCAN single point with band energies, 2 runs (56 atoms, 12 k-points): 32 s (bands at 47 k-points) and 33 s (bands at 11 k-points) on 16 vCPUs.", "r²SCANh single point with band energies (56 atoms, 12 k-points, bands at 2 k-points): 2.0 min on 32 vCPUs (AMD EPYC).", "Together these used 2.7 vCPU-hours."]}}